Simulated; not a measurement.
{"formula": "NaMgInBr6", "space_group": "P-31c", "property": "refractive index and optical absorption", "method": {"name": "r²SCAN+rVV10 by independent particles, moved to HSE06's gap, without excitons, local fields, phonons or spin–orbit coupling", "program": "dft", "known_error": "In our tests on 54 crystals with direct gaps over 1.2 eV, it missed the refractive index measured below the gap by 3% on average, while Abbe numbers were about a quarter too high, and absorption near the edge was often only half the measured."}, "notes": ["The onsets share the error of HSE06's gap. In our tests on 31 oxides and halides of Zn, Cd, Ga, In, Ge, Sn or Sb, HSE06's gap was nearly always narrower than the measured one, by 0.55 eV on average.", "The remaining notes are on the crystal's structure and ground state.", "The gap of a halide in r²SCAN+rVV10 is typically 25 to 35% too narrow, by our tests."], "caution": "Some of these results are doubtful; see the notes after them.", "structure": {"cell": {"a": 6.804, "c": 12.859}, "sites": [["Na", "2b", 0, 0, 0], ["Mg", "2c", "1/3", "2/3", 0.25], ["In", "2d", "2/3", "1/3", 0.25], ["Br", "12i", 0.0023, 0.3574, 0.1309]], "relaxed_in": "r²SCAN+rVV10", "starting_structure": "a calculated one from the Alexandria database"}, "values": {"refractive_index_at_long_wavelengths": 1.88, "electronic_permittivity": 3.53, "refractive_index_at_589_nm": 1.93, "refractive_index_at_589_nm_by_polarisation": {"across c": 1.94, "along c": 1.91}, "birefringence_at_long_wavelengths": 0.024, "birefringence_at_589_nm": 0.028, "abbe_number": 25, "onset_of_direct_absorption_at_1_per_μm_eV": 3.94, "onset_above_band_gap_eV": 0.07, "onset_of_direct_absorption_at_10_per_μm_eV": 4.21, "direct_absorption_at_589_nm_per_μm": 0, "efficiency_of_an_ideal_solar_cell_0.5_μm_thick_by_direct_absorption_percent": 0.1}, "ground_state": {"method": "r²SCAN+rVV10", "program": "dft", "energy_above_hull_meV_per_atom": 10, "magnetic_order": "none"}, "notes_on_the_results": {"notes": ["Every transition is moved up by 0.65 eV, which makes the least direct gap 3.87 eV, as in HSE06. That is also its band gap.", "The transition across r²SCAN+rVV10's least direct gap, at Γ, is allowed: its Kane energy 2|p|²/m is 1.13 eV, as a mean over polarisations (0.00 across c and 3.4 along c). Another strong transition lies only 0.14 eV higher, and isn't counted.", "Some polarisation reaches 1 per μm at 3.89 eV, and at 4.00 eV all of them do, a spread of 0.12 eV. By axis, it is first reached at 4.00 eV across c and 3.89 eV along c.", "Up to 11 eV, the mean ε₂, smoothed by 0.1 eV, has peaks of 1.7 at 5.0 eV, 3.6 at 6.8 eV, 6.6 at 8.3 eV and 5.2 at 10.4 eV.", "Spin–orbit coupling, which is left out, narrows the band gap by 0.08 eV, and may move the onsets by as much."]}, "run_times": {"this_property": ["HSE06 single point with band energies (18 atoms, 12 k-points, bands at 4 k-points): 14 s on 16 vCPUs (AMD EPYC).", "r²SCAN+rVV10 single point with independent-particle optics (18 atoms, 48 k-points, 165 bands, k·p interpolation between the k-points): 2.4 min on 4 vCPUs (Intel Xeon).", "r²SCAN+rVV10 single point with independent-particle optics (18 atoms, 48 k-points, 1 k-point for the optics, 39 empty bands): 49 s on 4 vCPUs (Intel Xeon).", "Together these used 17 vCPU-minutes."]}}